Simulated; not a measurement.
{"formula": "La2Zn6Ge3", "space_group": "P-62m", "property": "shifts of the vibrations at Γ with pressure", "method": {"name": "harmonic modes at Γ, from force constants by perturbation theory in r²SCAN, in cells with 2% less and more volume, with the shape and atoms relaxed", "program": "The DFT code, with our own scripts for the modes and their slopes", "known_error": "In our only test on a metal, Sb, the slope was nearly twice the measured one, while in 14 insulators without moments, half of 62 measured slopes, all under 10 cm⁻¹ per GPa, were met within 0.4."}, "notes": ["A Grüneisen parameter is −d ln ν/d ln V, and a slope is that times the frequency over the bulk modulus, both at zero pressure and 0 K.", "In our tests, two codes' Grüneisen parameters differed by up to 0.15 for lines above 170 cm⁻¹, and mostly by up to 0.4 for those from 90 to 150, and none under 90 was compared. For a line near 90 cm⁻¹ that pressure softens fast, they were −5.9 and −4.4.", "In our tests on 20 non-magnetic metals in r²SCAN, 1.5 times the k-points along each axis changed the highest line's Grüneisen parameter by 3% or less in 18, and by 10 and 14% in the other two.", "The k-points can move a metal's low modes far: in our tests a denser mesh raised one by half in one metal, and made a large imaginary one real in another."], "caution": "Some of these results are doubtful; see the notes after them.", "values": {"highest_mode_slope_cm-1_per_GPa": 4.2, "highest_mode_gruneisen_parameter": 1.44, "least_gruneisen_parameter_of_modes_from_50_cm-1": 1.4, "modes": [{"frequency_cm-1": 63, "symmetry": "A2′", "allowed_in": "neither Raman nor infrared", "gruneisen_parameter": 2.8, "slope_cm-1_per_GPa": 2.1, "kinetic_energy_and_motion": "Zn 100%"}, {"frequency_cm-1": 65, "symmetry": "E″", "allowed_in": "Raman", "gruneisen_parameter": 3.9, "slope_cm-1_per_GPa": 3.1, "kinetic_energy_and_motion": "Zn 100%"}, {"frequency_cm-1": 71, "symmetry": "A2″", "allowed_in": "infrared", "gruneisen_parameter": 4.3, "slope_cm-1_per_GPa": 3.7, "kinetic_energy_and_motion": "Zn 78%"}, {"frequency_cm-1": 93, "symmetry": "E″", "allowed_in": "Raman", "gruneisen_parameter": 2.1, "slope_cm-1_per_GPa": 2.4, "kinetic_energy_and_motion": "Zn 60%, Ge 40%"}, {"frequency_cm-1": 97, "symmetry": "A1′", "allowed_in": "Raman", "gruneisen_parameter": 1.4, "slope_cm-1_per_GPa": 1.7, "kinetic_energy_and_motion": "Zn 74%, Ge 26%"}, {"frequency_cm-1": 99, "symmetry": "E′", "allowed_in": "Raman and infrared", "gruneisen_parameter": 2.0, "slope_cm-1_per_GPa": 2.4, "kinetic_energy_and_motion": "La 54%, Zn 44%"}, {"frequency_cm-1": 103, "symmetry": "A2′", "allowed_in": "neither Raman nor infrared", "gruneisen_parameter": 1.9, "slope_cm-1_per_GPa": 2.4, "kinetic_energy_and_motion": "Zn 65%, Ge 35%"}, {"frequency_cm-1": 110, "symmetry": "E′", "allowed_in": "Raman and infrared", "gruneisen_parameter": 1.6, "slope_cm-1_per_GPa": 2.1, "kinetic_energy_and_motion": "La 51%, Zn 29%, Ge 20%"}, {"frequency_cm-1": 113, "symmetry": "A1″", "allowed_in": "neither Raman nor infrared", "gruneisen_parameter": 2.0, "slope_cm-1_per_GPa": 2.8, "kinetic_energy_and_motion": "La 100%"}, {"frequency_cm-1": 123, "symmetry": "A2″", "allowed_in": "infrared", "gruneisen_parameter": 2.2, "slope_cm-1_per_GPa": 3.2, "kinetic_energy_and_motion": "La 53%, Zn 38%"}, {"frequency_cm-1": 126, "symmetry": "E′", "allowed_in": "Raman and infrared", "gruneisen_parameter": 1.9, "slope_cm-1_per_GPa": 3.0, "kinetic_energy_and_motion": "Zn 64%, La 22%"}, {"frequency_cm-1": 152, "symmetry": "E′", "allowed_in": "Raman and infrared", "gruneisen_parameter": 1.8, "slope_cm-1_per_GPa": 3.3, "kinetic_energy_and_motion": "Zn 87%; stretches Zn–Ge"}, {"frequency_cm-1": 168, "symmetry": "E′", "allowed_in": "Raman and infrared", "gruneisen_parameter": 1.6, "slope_cm-1_per_GPa": 3.3, "kinetic_energy_and_motion": "Zn 51%, Ge 37%; stretches Zn–Ge"}, {"frequency_cm-1": 171, "symmetry": "E′", "allowed_in": "Raman and infrared", "gruneisen_parameter": 1.81, "slope_cm-1_per_GPa": 3.8, "kinetic_energy_and_motion": "Ge 51%, Zn 32%, La 17%"}, {"frequency_cm-1": 195, "symmetry": "A2′", "allowed_in": "neither Raman nor infrared", "gruneisen_parameter": 1.65, "slope_cm-1_per_GPa": 3.9, "kinetic_energy_and_motion": "Ge 65%, Zn 35%; stretches Zn–Ge"}, {"frequency_cm-1": 195, "symmetry": "A1′", "allowed_in": "Raman", "gruneisen_parameter": 1.74, "slope_cm-1_per_GPa": 4.1, "kinetic_energy_and_motion": "Ge 62%, Zn 38%; stretches Zn–Ge"}, {"frequency_cm-1": 207, "symmetry": "E″", "allowed_in": "Raman", "gruneisen_parameter": 1.68, "slope_cm-1_per_GPa": 4.2, "kinetic_energy_and_motion": "Ge 60%, Zn 40%; stretches Zn–Ge"}, {"frequency_cm-1": 213, "symmetry": "E′", "allowed_in": "Raman and infrared", "gruneisen_parameter": 1.62, "slope_cm-1_per_GPa": 4.2, "kinetic_energy_and_motion": "Ge 51%, Zn 48%; stretches Zn–Ge"}, {"frequency_cm-1": 215, "symmetry": "A2″", "allowed_in": "infrared", "gruneisen_parameter": 1.74, "slope_cm-1_per_GPa": 4.6, "kinetic_energy_and_motion": "Ge 56%, Zn 39%; stretches Zn–Ge"}, {"frequency_cm-1": 243, "symmetry": "A1′", "allowed_in": "Raman", "gruneisen_parameter": 1.44, "slope_cm-1_per_GPa": 4.2, "kinetic_energy_and_motion": "Zn 88%; stretches Zn–Ge"}], "bulk_modulus_GPa": 82, "percent_change_of_axes_for_1_percent_of_volume": {"a": 0.32, "c": 0.36}}, "structure": {"cell": {"a": 7.673, "c": 4.136}, "sites": [["La", "2c", "1/3", "2/3", 0], ["Zn", "3f", 0.1873, 0, 0], ["Zn", "3g", 0.7111, 0, 0.5], ["Ge", "3g", 0.377, 0, 0.5]], "relaxed_in": "r²SCAN", "starting_structure": "a measured one from the Crystallography Open Database"}, "ground_state": {"method": "r²SCAN", "program": "dft", "energy_above_hull_meV_per_atom": 0, "magnetic_order": "none"}, "notes_on_the_results": {"notes": ["If it's really a metal, free electrons largely hide the infrared lines.", "A separate calculation of its harmonic spectrum, by frozen waves, found no imaginary mode at its own wavevectors."]}, "run_times": {"this_property": ["r²SCAN relaxation in a fixed cell, 5 runs (11 atoms, 588 k-points): from 14 s (2 steps) to 34 s (4 steps) on 16 vCPUs (AMD EPYC), summing to 1.9 min.", "r²SCAN DFPT Γ-point phonons with their ground state, 3 runs (11 atoms, 588 k-points): 16 to 23 min each on 16 vCPUs, summing to 57 min.", "Together these used 16 vCPU-hours."]}}